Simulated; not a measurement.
{"material": "amorphous SiO₂/largely crystalline HfO₂ with an oxide layer of 75% Be and 25% Ti", "family": "dipole layers between amorphous silica and largely crystalline hafnia", "design": {"dopant": "Ti", "codopant": "Be", "share": 75}, "added_cations_1e14_per_cm2": {"Be": 5.44, "Ti": 1.81}, "method": "Learned potentials made this structure. NEP89 quenched the two films, and PET-MAD relaxed them, and then, with every mass set to 25 u, melted the middle of the stack at 5000 K, held it at 3200 K for 4.5 ps, cooled it to 1400 K in 9 ps and then to 100 K, and relaxed it. r²SCAN at 500 eV (PAW, Γ point, dipole correction) then relaxed it for up to 12 steps, towards 0.12 eV/Å. Atoms tagged 0 stayed where the potentials put them, and those tagged 2 moved as one body. The undoped stacks' and crystalline oxides' values were calculated beforehand in the DFT code, with the same PAW files. A threshold shift is the vacuum step of a blank, which is the same stack with a layer of HfO₂, less this stack's.", "check_against_measurements": "This method missed its check: for six elements, differences between mean shifts were 0.32 V off, where 0.25 was allowed and predicting no change gives 0.44. That supports a large change's direction, and not its size. The other quantities are unchecked. No measured shift was compared for Be. Measured with Ti alone, in other stacks: about +0.25 V for 1 nm of its oxide (Maeng et al., Applied Physics Letters 96, 082905, 2010).", "limits": "There is no silicon channel, gate metal or fixed charge, and the layer was put at the interface by hand. The potentials have no explicit long-range electrostatics. PET-MAD's energies favour large dipoles more than r²SCAN's do, so it probably exaggerates differences between layers. The slab's free faces can set its gap. The melt's height is fixed by an assumed volume for each oxide, which the added thickness mostly repeats.", "note": "This is one small glass. Its step scatters from glass to glass by 0.6 to 1.2 V, depending on the layer, so only the mean of many is a prediction. A state's shares are as the DFT code divides it among the atoms, and another division would give other shares.", "zero_of_the_shifts": "The blank only adds HfO₂ to HfO₂, which should shift nothing, yet its vacuum step lies 0.26 ± 0.05 V from that of the stack with no layer, for an unknown cause. So the zero of these shifts is unsure by about that much, and those from the blank were mostly more negative than the measured ones.", "threshold_shift_of_all_cells_V": {"mean": 0.125, "standard_error": 0.074, "cells": 128, "mean_from_the_stack_with_no_layer": 0.389}, "r2SCAN": {"vacuum_step_hafnia_less_silica_eV": -3.716, "slab_gap_eV": 2.598, "highest_filled_state_shares": {"O": 0.95, "Si": 0.03, "Hf": 0.0, "Be": 0.02, "Ti": 0.0}, "lowest_empty_state_shares": {"O": 0.24, "Si": 0.0, "Hf": 0.1, "Be": 0.0, "Ti": 0.66}, "threshold_shift_V": 1.939, "largest_force_left_eV_per_angstrom": 0.099, "dopants": {"Be": {"effective_coordination_number": 3.06, "oxygen_bond_angstrom": 1.554, "share_of_its_oxygens_on_Si": 0.53, "share_of_its_oxygens_on_Hf": 0.53}, "Ti": {"effective_coordination_number": 4.38, "oxygen_bond_angstrom": 1.899, "share_of_its_oxygens_on_Si": 0.22, "share_of_its_oxygens_on_Hf": 1.0}}, "Si_O_Si_bridges": 39, "oxygens_on_one_Si": 18, "O_O_bonds": 0}, "structure_from_the_learned_potentials": {"cell_angstrom": [10.5, 10.5, 28.0], "elements": "O O Si O Si Si Si O O O O Si O O O O O O O Si O Si O Si O Si Si O O Si O Si O O O O O Si O O Si O Si Si O O Si O O O O Si Si O O O Si O Si O O O O O O O O Si O Si Si O O O O O Hf O O Hf Hf Hf O O Hf O O O O O Hf O O Hf Hf Hf Hf O O O O O Hf O Hf O O O Hf O O O O O O O Hf Hf Hf Hf Hf O Hf Hf O O O O O O Hf O O Hf O O O Hf O O Hf O O O O Be O Be O Be Be Ti O O O Ti O O O Be O Be", "tags": "101011100100100101101010100100100100001110111010000001001110011101100010112121111111211222211212121111211221211222221111112121111111211112211111111111111111111111", "positions_angstrom": [[3.506, 1.413, 9.935], [4.858, 1.587, 7.515], [4.888, 6.739, 9.448], [4.294, 5.002, 6.594], [10.081, 5.764, 13.579], [5.625, 8.588, 12.088], [5.54, 8.011, 15.041], [9.667, 4.363, 5.998], [8.791, 8.791, 8.142], [4.898, 5.477, 15.283], [9.619, 6.216, 7.661], [8.195, 3.984, 6.619], [6.79, 9.647, 11.928], [8.882, 0.385, 5.047], [7.023, 5.058, 6.263], [10.328, 4.304, 12.965], [2.601, 3.229, 5.782], [4.288, 9.321, 12.666], [7.236, 3.792, 10.631], [2.325, 1.642, 5.883], [7.038, 1.133, 16.716], [7.65, 1.052, 5.893], [4.02, 5.582, 10.128], [9.894, 7.629, 8.398], [5.994, 7.65, 13.526], [5.708, 5.776, 6.851], [1.197, 8.036, 6.122], [9.343, 5.245, 10.207], [0.794, 8.129, 7.719], [0.125, 5.529, 6.568], [1.923, 9.775, 17.238], [8.999, 10.402, 8.147], [2.305, 1.253, 7.486], [6.682, 3.634, 13.567], [0.942, 1.291, 5.14], [7.701, 0.554, 7.445], [5.988, 5.991, 8.438], [3.509, 1.893, 8.393], [7.924, 1.828, 12.314], [9.206, 0.334, 9.631], [3.834, 2.123, 11.398], [0.524, 9.231, 5.27], [6.972, 0.054, 15.525], [3.082, 10.238, 13.257], [10.176, 4.448, 16.259], [8.339, 3.732, 8.216], [2.909, 5.142, 11.199], [3.242, 3.494, 8.402], [4.696, 9.592, 6.959], [5.389, 7.23, 6.189], [7.774, 2.646, 5.84], [4.857, 0.524, 6.258], [4.173, 8.086, 6.866], [9.708, 2.768, 10.525], [3.883, 7.493, 8.36], [3.593, 0.827, 5.274], [8.609, 3.848, 9.851], [4.411, 4.328, 18.023], [10.453, 6.219, 10.818], [1.544, 5.079, 7.228], [6.196, 0.616, 5.359], [9.923, 0.588, 16.266], [3.038, 3.546, 11.435], [10.272, 7.561, 9.951], [0.556, 6.672, 5.501], [0.005, 8.318, 15.884], [10.142, 6.76, 12.318], [10.387, 0.167, 5.627], [2.803, 8.039, 6.006], [2.924, 4.26, 6.997], [9.776, 9.669, 15.375], [10.269, 0.291, 7.237], [4.985, 2.61, 19.711], [8.408, 0.88, 20.136], [6.045, 4.391, 21.13], [0.905, 6.146, 14.536], [1.771, 6.138, 22.106], [4.889, 6.158, 19.738], [9.464, 9.296, 18.172], [0.53, 6.457, 16.573], [9.896, 2.41, 12.711], [3.748, 9.751, 16.756], [2.572, 5.996, 16.634], [8.384, 7.848, 20.103], [9.456, 0.889, 21.884], [7.247, 2.735, 18.576], [8.13, 9.394, 15.803], [6.044, 0.891, 21.137], [8.242, 2.639, 22.231], [3.1, 7.889, 22.068], [6.933, 6.143, 20.511], [1.722, 9.494, 13.001], [0.547, 4.66, 18.802], [1.771, 9.635, 22.11], [4.057, 7.91, 20.242], [6.934, 2.64, 20.512], [1.04, 2.714, 18.577], [8.24, 6.133, 22.227], [6.422, 7.252, 16.222], [7.127, 4.187, 16.522], [0.847, 2.087, 14.34], [7.026, 6.191, 18.507], [9.458, 4.389, 21.871], [3.207, 0.157, 14.899], [5.441, 2.575, 17.482], [3.096, 0.887, 22.057], [0.019, 2.631, 21.168], [7.085, 9.679, 18.51], [6.934, 9.641, 20.515], [8.478, 4.464, 20.072], [2.455, 6.035, 20.208], [8.239, 9.635, 22.237], [0.018, 6.136, 21.171], [0.018, 9.635, 21.179], [6.043, 7.891, 21.138], [0.731, 4.384, 22.944], [4.076, 4.396, 20.233], [4.082, 0.866, 20.229], [6.89, 5.082, 14.782], [8.646, 4.485, 17.877], [2.99, 5.764, 14.473], [0.2, 0.84, 11.767], [9.456, 7.889, 21.88], [7.902, 7.919, 17.797], [3.098, 4.391, 22.056], [4.494, 2.378, 15.78], [4.293, 0.828, 18.008], [2.449, 9.596, 20.186], [6.888, 0.781, 14.123], [3.151, 1.265, 12.646], [4.505, 6.217, 17.214], [4.931, 9.641, 19.977], [0.73, 0.889, 22.953], [8.729, 0.715, 18.073], [9.598, 2.612, 17.749], [8.85, 2.557, 14.598], [9.785, 10.045, 13.839], [1.77, 2.636, 22.104], [0.729, 7.883, 22.951], [4.096, 8.063, 18.064], [0.865, 9.363, 18.778], [9.206, 6.43, 17.446], [5.646, 9.596, 15.586], [2.501, 2.676, 20.119], [8.668, 5.923, 14.368], [1.055, 6.013, 19.388], [0.365, 0.859, 18.992], [7.166, 0.449, 12.552], [3.964, 7.849, 15.411], [10.002, 1.234, 10.432], [6.707, 2.903, 11.715], [10.271, 2.579, 15.72], [1.764, 2.469, 16.746], [5.418, 7.69, 10.719], [0.948, 7.327, 18.545], [2.794, 2.236, 15.108], [1.429, 5.558, 10.695], [5.387, 2.139, 11.661], [2.786, 3.85, 14.399], [7.449, 2.287, 13.84], [3.226, 5.967, 12.568], [0.387, 10.142, 12.76]]}, "structure_after_r2SCAN": {"cell_angstrom": [10.5, 10.5, 28.0], "elements": "O O Si O Si Si Si O O O O Si O O O O O O O Si O Si O Si O Si Si O O Si O Si O O O O O Si O O Si O Si Si O O Si O O O O Si Si O O O Si O Si O O O O O O O O Si O Si Si O O O O O Hf O O Hf Hf Hf O O Hf O O O O O Hf O O Hf Hf Hf Hf O O O O O Hf O Hf O O O Hf O O O O O O O Hf Hf Hf Hf Hf O Hf Hf O O O O O O Hf O O Hf O O O Hf O O Hf O O O O Be O Be O Be Be Ti O O O Ti O O O Be O Be", "tags": "101011100100100101101010100100100100001110111010000001001110011101100010112121111111211222211212121111211221211222221111112121111111211112211111111111111111111111", "positions_angstrom": [[3.427, 1.354, 9.918], [4.858, 1.587, 7.515], [4.831, 6.667, 9.41], [4.294, 5.002, 6.594], [9.888, 5.646, 13.513], [5.528, 8.447, 12.034], [5.299, 7.81, 14.911], [9.667, 4.363, 5.998], [8.791, 8.791, 8.142], [4.666, 5.238, 15.225], [9.619, 6.216, 7.661], [8.195, 3.984, 6.619], [6.712, 9.482, 11.898], [8.882, 0.385, 5.047], [7.023, 5.058, 6.263], [10.124, 4.178, 12.928], [2.601, 3.229, 5.782], [4.208, 9.225, 12.61], [7.136, 3.698, 10.568], [2.325, 1.642, 5.883], [6.748, 0.866, 16.591], [7.65, 1.052, 5.893], [3.918, 5.524, 10.065], [9.894, 7.629, 8.398], [5.822, 7.443, 13.429], [5.708, 5.776, 6.851], [1.197, 8.036, 6.122], [9.204, 5.233, 10.234], [0.794, 8.129, 7.719], [0.125, 5.529, 6.568], [1.632, 9.455, 17.093], [8.999, 10.402, 8.147], [2.305, 1.253, 7.486], [6.547, 3.522, 13.464], [0.942, 1.291, 5.14], [7.701, 0.554, 7.445], [5.988, 5.991, 8.438], [3.509, 1.893, 8.393], [7.765, 1.688, 12.213], [9.176, 0.312, 9.637], [3.739, 2.026, 11.379], [0.524, 9.231, 5.27], [6.7, -0.149, 15.341], [2.932, 10.083, 13.125], [9.961, 4.175, 16.179], [8.339, 3.732, 8.216], [2.823, 5.06, 11.135], [3.242, 3.494, 8.402], [4.696, 9.592, 6.959], [5.389, 7.23, 6.189], [7.774, 2.646, 5.84], [4.857, 0.524, 6.258], [4.173, 8.086, 6.866], [9.631, 2.746, 10.503], [3.883, 7.493, 8.36], [3.593, 0.827, 5.274], [8.529, 3.824, 9.83], [4.118, 3.991, 17.907], [10.372, 6.164, 10.794], [1.544, 5.079, 7.228], [6.196, 0.616, 5.359], [9.673, 0.309, 16.154], [2.997, 3.472, 11.42], [10.27, 7.52, 9.951], [0.556, 6.672, 5.501], [-0.322, 8.043, 15.812], [10.036, 6.678, 12.301], [10.387, 0.167, 5.627], [2.803, 8.039, 6.006], [2.924, 4.26, 6.997], [9.532, 9.41, 15.222], [10.269, 0.291, 7.237], [4.647, 2.275, 19.589], [8.071, 0.575, 19.979], [5.704, 4.066, 20.974], [0.712, 5.957, 14.492], [1.429, 5.812, 21.951], [4.544, 5.83, 19.603], [9.133, 9.016, 18.05], [0.265, 6.171, 16.494], [9.71, 2.296, 12.625], [3.443, 9.436, 16.582], [2.335, 5.76, 16.577], [8.052, 7.525, 19.954], [9.114, 0.563, 21.728], [6.91, 2.463, 18.427], [7.862, 9.198, 15.576], [5.702, 0.565, 20.981], [7.9, 2.313, 22.075], [2.759, 7.564, 21.912], [6.592, 5.818, 20.356], [1.611, 9.346, 12.713], [0.218, 4.34, 18.725], [1.429, 9.309, 21.954], [3.71, 7.59, 20.078], [6.593, 2.314, 20.356], [0.734, 2.402, 18.437], [7.898, 5.808, 22.071], [6.186, 7.045, 16.076], [6.953, 4.012, 16.349], [0.63, 1.873, 14.241], [6.636, 5.934, 18.345], [9.116, 4.064, 21.716], [2.927, -0.106, 14.782], [5.096, 2.208, 17.358], [2.755, 0.561, 21.902], [-0.322, 2.306, 21.012], [6.744, 9.36, 18.357], [6.593, 9.315, 20.359], [8.133, 4.166, 19.928], [2.119, 5.706, 20.069], [7.898, 9.309, 22.081], [-0.323, 5.811, 21.015], [-0.324, 9.309, 21.024], [5.702, 7.565, 20.982], [0.389, 4.059, 22.788], [3.746, 4.064, 20.085], [3.745, 0.534, 20.088], [6.686, 4.965, 14.662], [8.377, 4.189, 17.745], [2.777, 5.587, 14.402], [0.135, 0.798, 11.721], [9.114, 7.564, 21.724], [7.613, 7.623, 17.642], [2.757, 4.065, 21.9], [4.242, 2.093, 15.63], [3.979, 0.501, 17.872], [2.111, 9.273, 20.038], [6.61, 0.668, 13.991], [3.043, 1.173, 12.65], [4.287, 5.896, 17.146], [4.594, 9.316, 19.854], [0.389, 0.564, 22.798], [8.42, 0.42, 17.917], [9.302, 2.314, 17.62], [8.632, 2.325, 14.514], [9.684, 9.802, 13.703], [1.428, 2.31, 21.949], [0.388, 7.558, 22.796], [3.825, 7.764, 17.926], [0.543, 9.069, 18.611], [8.93, 6.134, 17.39], [5.379, 9.391, 15.426], [2.172, 2.344, 19.979], [8.492, 5.803, 14.324], [0.702, 5.7, 19.294], [0.064, 0.554, 18.874], [6.937, 0.351, 12.423], [3.716, 7.624, 15.239], [9.998, 1.232, 10.371], [6.603, 2.752, 11.58], [10.038, 2.308, 15.627], [1.512, 2.18, 16.638], [5.347, 7.567, 10.692], [0.636, 7.031, 18.469], [2.537, 2.018, 14.929], [1.315, 5.428, 10.682], [5.297, 1.97, 11.636], [2.549, 3.661, 14.321], [7.246, 2.148, 13.73], [3.109, 5.861, 12.53], [0.261, 10.004, 12.607]]}, "run_times": ["melt and quench of 2 cells with the learned potential PET-MAD, 64 runs (162 atoms): 3,351 to 7,059 s each on 4 vCPUs (AMD EPYC).", "r²SCAN relaxation, 128 runs (162 atoms): 124 to 1,234 s each on 16 vCPUs (AMD EPYC, Intel Xeon).", "HSE06 single point, 4 runs (162 atoms): 381 to 1,154 s each on 16 vCPUs (AMD EPYC, Intel Xeon)."]}